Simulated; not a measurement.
{"formula": "Ca2TiSnSi2O10", "space_group": "P-1", "property": "point defect", "of": {"defect": "Nb on Ti's site"}, "method": {"name": "r²SCAN supercell at one k-point, searched from several starting structures in PBEsol, corrected for its size, and set against HSE06's band edges", "program": "VASP 6.6.1, with our DFT code for the band edges and the permittivity, and pydefect 0.10.1 for the correction"}, "notes": ["Charges from +1 to −1 were calculated, in a supercell of 80 atoms whose images lie 10.1 Å apart. There, at one mean-value k-point, away from Γ, VASP relaxed ten defect structures with PBEsol, and then, with r²SCAN, the best at each charge that the defect held. A relaxation stops, often at its first step in the second functional, once it is predicted to gain under 4 meV more in the first or 8 meV in the second, and that gain is counted. One that runs out of steps may have up to 50 meV left. The size correction (after Kumagai and Oba) uses a static permittivity of 11 to 21 by axis.", "Only the nearest neighbours are listed, so longer bonds may be left out.", "The remaining notes are on the crystal's structure and ground state.", "In a wide-gap oxide of Ti, V, Nb, Ta, Mo or W, the gap in r²SCAN is typically 0 to 15% below the measured edge of absorption, by our tests."], "caution": "Some of these results are doubtful; see the notes after them.", "values": {"stable_charges": null, "transition_levels": null}, "structure": {"cell": {"a": 5.462, "b": 5.534, "c": 7.132, "alpha": 104.47, "beta": 103.35, "gamma": 106.02}, "sites": [["Ca", "2i", 0.3334, 0.6666, 0.2245], ["Ti", "1a", 0, 0, 0], ["Sn", "1b", 0, 0, 0.5], ["Si", "2i", 0.3211, 0.6837, 0.7513], ["O", "2i", 0.0799, 0.9243, 0.2405], ["O", "2i", 0.1001, 0.6843, 0.8735], ["O", "2i", 0.2682, 0.3871, 0.5994], ["O", "2i", 0.3222, 0.8879, 0.6206], ["O", "2i", 0.386, 0.2418, 0.0783]], "relaxed_in": "r²SCAN", "starting_structure": "a calculated one from the Materials Project"}, "ground_state": {"method": "r²SCAN", "program": "our DFT code", "energy_above_hull_meV_per_atom": 1, "magnetic_order": "none"}, "notes_on_the_results": {"notes": ["The band edges are HSE06's, by our DFT code, 5.0 eV apart. Aligned by the mean electrostatic potential, HSE06's valence-band top lies 0.78 eV below r²SCAN's, and its conduction-band bottom 0.61 eV above r²SCAN's, whose gap is 3.66 eV with the supercell's settings. These values leave out spin–orbit coupling, which hardly changes the ground state's gap. Unless it is said below, a deep level stays put while those edges move, so its depth changes by that edge's shift.", "The defect's levels aren't settled, since at a charge of −1 a run didn't finish or didn't settle.", "The study goes on without counting those runs of the defect, so none of the numbers below is settled. As the Fermi level rises through the gap, the defect's charge goes from +1 to 0. (+1/0) lies 3.98 eV above the valence-band top and 1.07 eV below the conduction-band bottom. A missing state could only deepen the donor level.", "At a charge of +1, it has 6 O at 1.91 to 2.05 Å, where Ti had 6 O at 1.85 to 2.03 Å. At a charge of 0, with one unpaired electron and 84% of the atoms' spin on one Nb, it has 6 O at 1.93 to 2.15 Å, where Ti had 6 O at 1.85 to 2.03 Å.", "Formation energy, not settled: −0.18 eV with the Fermi level in mid-gap (−2.71 eV at the valence-band top and 1.27 eV at the conduction-band bottom), under the conditions of growth that favour the defect most, with chemical potentials, counted from the elements at 0 K, of −3.38 eV for Nb and −4.57 eV for Ti, in equilibrium with elemental Sn, solid CaSnSiO₅ from the Materials Project, solid CaTiSiO₅ from the Materials Project, solid SiO₂ from the Materials Project, solid CaNb₂O₆ from the Materials Project and solid CaSiO₃ from the Materials Project. Where the energy is below zero, the defect would form until it had moved the Fermi level. These energies put the crystal 1 meV per atom above its competing phases of other formulas, which is within the functional's error, so it is taken as level with them, which narrows the chemical potentials' range or fixes them.", "At a charge of 0 the defect can capture a hole from the valence-band top, which frees 3.98 eV. Its luminescence isn't settled, since its levels aren't, so these numbers are only for information. The atoms then move, by 1.9 amu^½ Å in mass-weighted distance, and give 1.07 eV to phonons, so the emission peaks at 2.91 eV. Of that relaxation, 0.43 eV is the correction for the cell's size, mostly for the ions' polarisation beyond it. The motion and its forces are only those within the cell. By the forces that set off that motion, the phonons' mean energy is 88 meV, and so the Huang–Rhys factor is 12. That makes the band 0.72 eV wide at half its height in the cold, and 0.74 eV at 300 K. The two states' parabolas cross 2.0 eV up, which is the classical barrier to capture without light. Any error in HSE06's gap passes into these energies.", "At a charge of −1 at least one starting structure didn't settle, or rearranged the whole cell, and is left out. Where Nb has a partly filled d or f shell, its levels are less sure, since r²SCAN misplaces such a shell. At a charge of −1 the extra electrons spread widely from each of the search's usual starting structures that settled in PBEsol, whose conduction band lies too low. A DX centre isn't ruled out."], "on_the_method": {"known_error": "Twenty donors' levels were 0.15 eV from measured ones on average, but the seven deeper than 0.1 eV were 0.4 off and the worst 1.4; formation energies were 0.5 eV off for Schottky and Frenkel pairs, nearly all in halides, and a like calculation of neutral oxygen vacancies was 0.8 eV off."}}, "run_times": {"this_property": ["Our DFT code, r²SCAN single point (16 atoms, 60 k-points): 14 s on 4 vCPUs (Intel Xeon).", "Our DFT code, HSE06 single point with band energies (16 atoms, 36 k-points, bands at 6 k-points): 74 s on 16 vCPUs (AMD EPYC).", "Our DFT code, r²SCAN single point with band energies (16 atoms, 120 k-points, bands at 4 k-points): 10 s on 16 vCPUs (AMD EPYC).", "Our DFT code, r²SCAN DFPT Γ-point phonons, permittivity and Born charges with their ground state (16 atoms, 60 k-points, further k-points of its own for the field's response): 32 s on 16 vCPUs (AMD EPYC).", "pydefect, finite-size charge corrections, 11 runs: 2 to 3 s each on 4 vCPUs (AMD EPYC), summing to 27 s.", "Its runs, timed or not, include those on the perfect crystal, and any on an element, but not those behind its hull of competing phases."]}}